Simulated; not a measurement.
{"formula": "La4Co2Sn5", "space_group": "C2/m", "property": "magnetic moments under pressure", "method": {"name": "r²SCAN, from cells of slightly less and more volume with the shape and atoms relaxed, at 0 K", "program": "dft", "known_error": "In our tests of r²SCAN on three strongly magnetic metals, the net moment's fall with pressure was within 12% of the measured one in two of them, but three times too small in YFe₂, and in 29 crystals whose d ln m/d ln V was 1 or more, another meta-GGA found no magnetic order in half, and typically differed by a factor of two in the rest."}, "notes": ["The values leave out spin–orbit coupling.", "The remaining notes are on the crystal's structure and ground state.", "r²SCAN puts the magnetic metals Cr, Fe and Co too low in energy beside many of their compounds, so one that has been made can seem unstable, most of all where that element is among its competing phases.", "r²SCAN can give a metal moments that are too large, or that the real one lacks, and can choose the wrong order."], "values": {"log_moment_slope_with_log_volume": 0.82, "hydrostatic_bulk_modulus_GPa": 59.8}, "structure": {"cell": {"a": 14.589, "b": 4.675, "c": 11.191, "beta": 129.34}, "sites": [["La", "4i", 0.0647, 0, 0.725], ["La", "4i", 0.3338, 0, 0.7193], ["Co", "4i", 0.2272, 0, 0.1432], ["Sn", "2a", 0, 0, 0], ["Sn", "4i", 0.3484, 0, 0.0237], ["Sn", "4i", 0.3752, 0, 0.4464]], "relaxed_in": "r²SCAN", "starting_structure": "a calculated one from the Materials Project"}, "ground_state": {"method": "r²SCAN", "program": "dft", "energy_above_hull_meV_per_atom": 52, "magnetic_order": "antiferromagnetic"}, "notes_on_the_results": {"notes": ["With 2% less and more volume (steps of 0.02 in ln V), and the shape and atoms relaxed, in the same magnetic order, the pressure changes by +1.25 and −1.15 GPa, which is a bulk modulus of 59.8 GPa. Each 1% of volume changes a by 0.46%, b by 0.36% and c by 0.31%, and the angles too.", "The integral of the spin density's size, which is 0.41 μB per atom, changes by −1.73% when squeezed and by +1.56% when stretched, so d ln m/d ln V is 0.82."]}, "run_times": {"this_property": ["r²SCAN relaxation in a fixed cell, 7 runs (22 atoms, 192 k-points, spin-polarised): from 2.2 min to 6.1 min (both of those: 3 steps) on 16 vCPUs, summing to 25 min."]}}